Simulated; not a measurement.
{"formula": "Th2Zn", "space_group": "I4/mcm", "property": "Bader charges", "method": {"name": "r²SCAN, with Bader's analysis of the density", "program": "our DFT code", "known_error": "In our tests on over 100 crystals, our DFT code's and VASP's mean charges of an element differed by 0.01 e in the median, and by about 0.3 e at most, in perchlorates, where our DFT code's match a calculation with all the electrons."}, "notes": ["A Bader charge is not an oxidation state: in a salt it's usually smaller, and in an alloy it also counts how the atoms share the space.", "Our own script averages the atoms' charges, and gives any maximum of the density on a bond between two like atoms of a non-metal or metalloid to those atoms.", "Electrons between the atoms, as in an electride, count as an atom's unless the density has a maximum there.", "The values leave out spin–orbit coupling."], "values": {"mean_charges_e": {"Th": 0.48, "Zn": -0.96}, "mean_basin_volumes_Å3": {"Th": 29.9, "Zn": 20.9}}, "structure": {"cell": {"a": 7.647, "c": 5.518}, "sites": [["Th", "8h", 0.1581, 0.6581, 0], ["Zn", "4a", 0, 0, 0.25]], "relaxed_in": "r²SCAN", "starting_structure": "a measured one from the Crystallography Open Database"}, "ground_state": {"method": "r²SCAN", "program": "our DFT code", "energy_above_hull_meV_per_atom": 0, "magnetic_order": "none"}, "run_times": {"this_property": ["Our DFT code, r²SCAN single point with Bader charges (6 atoms, 9×9×9 k-mesh): 15 s on 4 vCPUs (AMD EPYC)."]}}